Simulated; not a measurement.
{"formula": "La3Rh2Ge4", "space_group": "C2/m", "property": "relaxed structure and formation energy", "method": {"name": "r²SCAN", "program": "dft", "known_error": "On alloys and other crystals with few anions or none in our tests, it missed measured formation enthalpies by 0.05 eV per atom and volumes by 1.5% on average. Its competing phases and elements may have used any of our builds. Put on one zero, their energies agreed within 0.13 meV per atom in nine of ten, but about one magnetic run in fifty ended in another state."}, "notes": ["The hull is built from a list of measured and predicted phases of these elements, in the same method. Most of those were relaxed by a learned potential and then loosely by DFT, which in a few left the potential's cell as it was.", "In our tests the cohesive energies of 22 transition metals missed by 0.4 eV per atom on average, and a compound carries its elements' errors in proportion.", "The states at the Fermi level are averaged over about 0.1 eV.", "A label such as La1 counts that element's sites, in the structure's order.", "The formation energy is relative to double hcp La, fcc Rh and diamond Ge."], "values": {"formation_energy_eV_per_atom": -0.947, "energy_above_hull_meV_per_atom": 32, "cohesive_energy_eV_per_atom": 5.19, "band_gap_eV": 0.0, "states_at_fermi_level_per_eV_per_atom": 0.6, "unenhanced_sommerfeld_coefficient_mJ_per_K2_per_mol_of_atoms": 1.43, "density_g_per_cm3": 7.36, "volume_Å3_per_atom": 22.9, "magnetic_order": "none", "dimensions_of_bonding": 3, "is_polar": false, "nearest_neighbours_Å": {"Rh–Ge": 2.43, "La–Ge": 3.15, "La–Rh": 3.19}, "neighbours": {"La1": "4 Rh at 3.19 Å and 8 Ge (2 at 3.21, 2 at 3.31 and 4 at 3.38 Å)", "La2": "8 Ge at 3.15 to 3.54 Å and 4 Rh (1 at 3.26, 1 at 3.30 and 2 at 3.37 Å)", "Rh": "3 Ge (2 at 2.43 and 1 at 2.44 Å) and 6 La at 3.19 to 3.37 Å", "Ge1": "2 Rh at 2.43 Å, 1 Ge at 2.54 Å and 6 La at 3.21 to 3.35 Å", "Ge2": "1 Rh at 2.44 Å, 2 Ge at 2.58 Å and 6 La at 3.15 to 3.54 Å"}, "lowest_mixture_of_other_formulas": [{"formula": "La2RhGe3", "space_group": "P6/mmm", "share_of_atoms": 0.549, "formation_energy_eV_per_atom": -0.969, "structure_is_by_analogy": true}, {"formula": "La3Rh4Ge4", "space_group": "Immm", "share_of_atoms": 0.359, "formation_energy_eV_per_atom": -0.993, "structure_is_from": "the Materials Project"}, {"formula": "La4Ge3", "space_group": "I-43d", "share_of_atoms": 0.091, "formation_energy_eV_per_atom": -0.974, "structure_is_by_analogy": true}], "energy_above_that_mixture_meV_per_atom": 32}, "structure": {"cell": {"a": 11.615, "b": 4.217, "c": 8.578, "beta": 101.24}, "sites": [["La", "2a", 0, 0, 0], ["La", "4i", 0.3328, 0, 0.3424], ["Rh", "4i", 0.3981, 0, 0.7292], ["Ge", "4i", 0.0513, 0, 0.382], ["Ge", "4i", 0.2681, 0, 0.9217]], "relaxed_in": "r²SCAN", "before_relaxation": {"source": "a calculated one from the Alexandria database", "space_group": "C2/m", "cell": {"a": 11.562, "b": 4.269, "c": 8.567, "beta": 102.42}, "sites": [["La", "2a", 0, 0, 0], ["La", "4i", 0.3302, 0, 0.3456], ["Rh", "4i", 0.3988, 0, 0.7302], ["Ge", "4i", 0.0472, 0, 0.3797], ["Ge", "4i", 0.265, 0, 0.9202]]}}, "notes_on_the_results": {"notes": ["DFT reaches this structure both by itself and after a learned potential has taken the relaxation's first steps. No distortion of lower symmetry was looked for, except any that an order of spins or orbitals brings, so the crystal may be unstable against one.", "Another structure of this formula, one from Alexandria in space group C2/m too, is level with the crystal, and its volume is about 3% smaller.", "No lower state came from starting with parallel or opposed spins."]}, "run_times": {"relaxation_and_ground_state": ["The learned potential PET-MAD, first guess at the structure, which DFT may not use (9 atoms): 18 s on 4 vCPUs (AMD EPYC).", "r²SCAN single point, 5 runs (9 atoms): from 11 s (200 k-points, light settings) to 14 s (48 k-points, spin-polarised) on 4 vCPUs, summing to 62 s.", "r²SCAN single point, 9 runs: from 9 s (9 atoms, 180 k-points, spin-polarised, light settings) to 16 s (18 atoms, 96 k-points, spin-polarised, light settings) on 16 vCPUs, summing to 1.9 min.", "r²SCAN relaxation, 2 runs (9 atoms): 10 s (100 k-points, 6 steps) and 16 s (200 k-points, 7 steps) on 16 vCPUs.", "r²SCAN single point with band energies (9 atoms, 240 k-points, bands at 347 k-points): 22 s on 16 vCPUs (Intel Xeon).", "Together these used 49 vCPU-minutes."]}}